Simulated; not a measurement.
{"formula": "K5BaNbAs4", "space_group": "Cc", "property": "relaxed structure and formation energy", "method": {"name": "r²SCAN+rVV10", "program": "dft"}, "notes": ["A learned potential took the relaxation's first steps, and DFT finished it. No distortion of lower symmetry was looked for, except any that an order of spins or orbitals brings, so the crystal may be unstable against one.", "The hull is built from a list of measured and predicted phases of these elements, in the same method. Most of those were relaxed by a learned potential and then loosely by DFT, which in a few left the potential's cell as it was.", "In our tests the cohesive energies of 22 transition metals missed by 0.4 eV per atom on average, and a compound carries its elements' errors in proportion.", "A label such as K1 counts that element's sites, in the structure's order.", "The formation energy is relative to bcc K, bcc Ba, bcc Nb and grey As.", "Our list of phases has no other structure of this formula, so none was compared.", "The relaxed crystal is itself among the listed phases, one from the Materials Project.", "The gap in r²SCAN+rVV10 is typically 20 to 30% too narrow, by our tests."], "values": {"formation_energy_eV_per_atom": -0.803, "energy_above_hull_meV_per_atom": 0, "cohesive_energy_eV_per_atom": 3.15, "band_gap_eV": 1.32, "gap_is_direct": false, "least_direct_gap_eV": 1.39, "density_g_per_cm3": 3.22, "volume_Å3_per_atom": 33.98, "magnetic_order": "none", "dimensions_of_bonding": 3, "is_polar": true, "nearest_neighbours_Å": {"Nb–As": 2.48, "Ba–As": 3.3, "K–As": 3.3}, "neighbours": {"K1": "6 As at 3.37 to 3.95 Å, 1 Nb at 3.63 Å and 3 K (1 at 3.68, 1 at 3.74 and 1 at 3.80 Å)", "K2 and K3": "4 As at 3.30 to 3.43 Å [KAs₄, with angles of 73 to 140°]", "K4": "4 As at 3.31 to 3.44 Å [KAs₄, with angles of 74 to 137°]", "K5": "6 As at 3.38 to 3.73 Å, 1 Nb at 3.61 Å and 3 K (1 at 3.69, 1 at 3.76 and 1 at 3.87 Å)", "Ba": "6 As (5 at 3.30 to 3.50 and 1 at 3.96 Å), 2 Nb at 3.64 and 3.97 Å and 6 K at 3.90 to 4.22 Å [BaAs₆ octahedron, uneven bonds, angles 65 to 105°]", "Nb": "4 As at 2.48 to 2.52 Å [NbAs₄ tetrahedron]", "As1": "1 Nb at 2.52 Å, 5 K at 3.33 to 3.57 Å and 2 Ba at 3.33 and 3.50 Å", "As2": "1 Nb at 2.49 Å, 2 Ba at 3.35 and 3.96 Å and 7 K at 3.42 to 3.95 Å", "As3 and As4": "1 Nb at 2.48 to 2.50 Å, 1 Ba at 3.30 to 3.42 Å and 6 K at 3.30 to 3.60 Å"}, "lowest_mixture_of_other_formulas": [{"formula": "K9Nb2As6", "space_group": "Pc", "share_of_atoms": 0.618, "formation_energy_eV_per_atom": -0.651, "structure_is_from": "the Materials Project"}, {"formula": "K7NbAs4", "space_group": "Pmn2_1", "share_of_atoms": 0.218, "formation_energy_eV_per_atom": -0.633, "structure_is_from": "the Materials Project"}, {"formula": "Ba5As4", "space_group": "Cmce", "share_of_atoms": 0.164, "formation_energy_eV_per_atom": -1.375, "structure_is_by_analogy": true}], "energy_above_that_mixture_meV_per_atom": -38}, "structure": {"cell": {"a": 10.315, "b": 17.973, "c": 8.068, "beta": 91.4}, "sites": [["K", "4a", 0, 0.029, 0], ["K", "4a", 0.0075, 0.3618, 0.3248], ["K", "4a", 0.2274, 0.4298, 0.7957], ["K", "4a", 0.2898, 0.0694, 0.3379], ["K", "4a", 0.2954, 0.2655, 0.5002], ["Ba", "4a", 0.2046, 0.2349, 0.0072], ["Nb", "4a", 0.0046, 0.1669, 0.609], ["As", "4a", 0.0011, 0.2988, 0.713], ["As", "4a", 0.0088, 0.1715, 0.3007], ["As", "4a", 0.2012, 0.103, 0.722], ["As", "4a", 0.3018, 0.3969, 0.1933]], "relaxed_in": "r²SCAN+rVV10", "before_relaxation": {"source": "a calculated one from the Materials Project", "space_group": "Cc", "cell": {"a": 10.427, "b": 18.291, "c": 8.192, "beta": 91.24}, "sites": [["K", "4a", 0, 0.0296, 0], ["K", "4a", 0.0098, 0.3595, 0.3222], ["K", "4a", 0.2244, 0.4323, 0.8076], ["K", "4a", 0.2878, 0.0701, 0.3301], ["K", "4a", 0.297, 0.2665, 0.4992], ["Ba", "4a", 0.2056, 0.2348, 0.0033], ["Nb", "4a", 0.0061, 0.1668, 0.6073], ["As", "4a", 0.0031, 0.2978, 0.7102], ["As", "4a", 0.0082, 0.1713, 0.2995], ["As", "4a", 0.2034, 0.1038, 0.7185], ["As", "4a", 0.303, 0.3959, 0.1941]]}}, "notes_on_the_results": {"notes": ["Through its 6 As, Ba shares a face with 1 Nb, an edge with 1 Nb, and corners with 4 Ba (Ba–As–Ba 131 to 144°) and 1 Nb. Through its 4 As, Nb shares a face with 1 Ba, an edge with 1 Ba, and a corner with 1 Ba. That count leaves out K.", "No moments survive from a start with parallel spins.", "The band gap is indirect, from Γ to the zone-boundary point k = (0, 1, 0). The least direct gap lies at the zone-boundary point k = (0, 1, 0). Here k is in the reciprocal axes of the conventional cell."], "on_the_method": {"known_error": "On compounds with a large volume per atom in our tests, it missed measured formation enthalpies by 0.06 eV per atom and volumes by 1.7% on average. Its competing phases and elements may have used any of our builds. Put on one zero, their energies agreed within 0.13 meV per atom in nine of ten, but about one magnetic run in fifty ended in another state."}}, "run_times": {"relaxation_and_ground_state": ["The learned potential PET-MAD, first guess at the structure, which DFT may not use (22 atoms): 14 s on 4 vCPUs (AMD EPYC).", "r²SCAN+rVV10 single point, 2 runs (22 atoms): 11 s (12 k-points, spin-polarised) and 35 s (64 k-points) on 16 vCPUs (Intel Xeon).", "r²SCAN+rVV10 relaxation (22 atoms, 12 k-points, 6 steps): 18 s on 16 vCPUs (Intel Xeon).", "r²SCAN+rVV10 single point with band energies, 2 runs (22 atoms, 12 k-points): 14 s (bands at 11 k-points) and 29 s (bands at 44 k-points) on 16 vCPUs (Intel Xeon).", "Together these used 29 vCPU-minutes."]}}